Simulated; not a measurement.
{"formula": "Sc5Ga2", "space_group": "Ibam", "property": "a calculation that gave no result", "of": {"calculation": "magnetocrystalline anisotropy", "settings": {"functional": "r2SCAN", "self-consistent": false}}, "method": {"name": "magnetocrystalline anisotropy, for the crystal as relaxed in r²SCAN", "program": "dft"}, "caution": "The crystal's structure or ground state is in some doubt; see the notes after the results.", "structure": {"cell": {"a": 7.325, "b": 13.664, "c": 5.995}, "sites": [["Sc", "4a", 0, 0, 0.25], ["Sc", "8g", 0, 0.2305, 0.25], ["Sc", "8j", 0.1532, 0.416, 0], ["Ga", "8j", 0.227, 0.6246, 0]], "relaxed_in": "r²SCAN", "starting_structure": "a calculated one from the Alexandria database"}, "ground_state": {"method": "r²SCAN", "program": "dft", "energy_above_hull_meV_per_atom": 66, "magnetic_order": "ferromagnetic", "kind_of_order_is_decided_in_this_method": false}, "notes_on_the_results": {"notes": ["The anisotropy is not settled, since the spins' response to spin–orbit coupling could not be solved.", "The remaining notes are on the crystal's structure and ground state.", "The magnetic order is undecided, since the lowest states are too close to rank with confidence. DFT often gives a metal weak moments that the real one lacks, so this one's may not be real."]}, "run_times": {"this_calculation": ["r²SCAN single point with force-theorem magnetic anisotropy, stopped by an error (14 atoms, 135 k-points, spin-polarised): 4.7 min on 16 vCPUs (Intel Xeon)."]}}